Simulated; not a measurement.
{"formula": "C16H18Cl2N4", "space_group": "P-1", "property": "band gap", "method": {"name": "HSE06, without phonons or spin–orbit coupling, but for the values that name the coupling", "program": "dft", "known_error": "In our tests on crystals of molecules or rare-gas atoms, HSE06's gap was 2 to 4.6 eV narrower than our G₀W₀'s and 3.8 narrower than one measured band gap, though 0.3 above one edge of absorption."}, "notes": ["HSE06's band edges were sought on its k-mesh, at points where the ground state's bands lie at or near their edges, and where its own levels pointed to a narrower gap. So a place that symmetry doesn't fix is usually taken from those bands, and is only rough.", "Coordinates of k are in the reciprocal axes of the conventional cell."], "values": {"band_gap_eV": 4.2, "gap_type": "indirect", "valence_top_at": "near k = (0.17, 0.33, 0.5)", "conduction_bottom_at": "zone-boundary point k = (0.5, 0, 0.5)", "least_direct_gap_eV": 4.36, "least_direct_gap_at": "zone-boundary point k = (0.5, 0, 0.5)", "band_gap_with_spin_orbit_eV": 4.2}, "structure": {"cell": {"a": 5.711, "b": 6.075, "c": 11.958, "alpha": 78.42, "beta": 85.33, "gamma": 68.93}, "sites": [["C", "2i", 0.0184, 0.2127, 0.1856], ["C", "2i", 0.2046, 0.7987, 0.9757], ["C", "2i", 0.2229, 0.9575, 0.0547], ["C", "2i", 0.2133, 0.6626, 0.7509], ["C", "2i", 0.2603, 0.43, 0.7349], ["C", "2i", 0.3849, 0.7718, 0.7033], ["C", "2i", 0.3819, 0.5851, 0.3655], ["C", "2i", 0.4077, 0.3529, 0.3563], ["H", "2i", 0.1575, 0.6459, 0.026], ["H", "2i", 0.091, 0.3499, 0.1364], ["H", "2i", 0.1649, 0.0954, 0.2465], ["H", "2i", 0.1342, 0.3346, 0.7708], ["H", "2i", 0.364, 0.8537, 0.1197], ["H", "2i", 0.2845, 0.1011, 0.0041], ["H", "2i", 0.2717, 0.2736, 0.3951], ["H", "2i", 0.3869, 0.7251, 0.9345], ["H", "2i", 0.3587, 0.9533, 0.7121], ["N", "2i", 0.0162, 0.9364, 0.8887], ["N", "2i", 0.4595, 0.3069, 0.6774], ["Cl", "2i", 0.1205, 0.7531, 0.4368]], "relaxed_in": "r²SCAN+rVV10", "starting_structure": "a measured one from the Crystallography Open Database"}, "ground_state": {"method": "r²SCAN+rVV10", "program": "dft", "energy_above_hull_meV_per_atom": 263, "band_gap_eV": 3.13, "magnetic_order": "none"}, "notes_on_the_results": {"notes": ["Spin–orbit coupling doesn't change the gap in r²SCAN on this structure, and so is taken not to change HSE06's.", "The remaining notes are on the crystal's structure and ground state.", "Its volume ends 8% smaller than in the measured structure from which it began. The calculation leaves out thermal and zero-point expansion."]}, "run_times": {"this_property": ["HSE06 single point with band energies (40 atoms, 18 k-points, bands at 7 k-points): 19 s on 16 vCPUs (AMD EPYC).", "r²SCAN single point, 2 runs (40 atoms): 4 s (24 k-points) and 10 s (120 k-points) on 16 vCPUs (AMD EPYC).", "r²SCAN single point with band energies, 2 runs (40 atoms, 24 k-points): 6 s (bands at 38 k-points) and 13 s (bands at 108 k-points) on 16 vCPUs (AMD EPYC).", "r²SCAN+SOC single point with band energies (40 atoms, 24 k-points, with a search for the band edges over many further k-points): 14 s on 16 vCPUs (AMD EPYC).", "Together these used 18 vCPU-minutes.", "Of these, the runs added for a study of the band edges with spin–orbit coupling (methods run: r²SCAN, r²SCAN+SOC) used 13 vCPU-minutes.", "A calculation may also rest on runs that weren't added for it."]}}